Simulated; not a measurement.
{"formula": "GeSiON2", "space_group": "Cm", "property": "large polarons", "method": {"name": "r²SCAN, by Fröhlich's model and Feynman's solution of it, from the band masses, the Born charges and the vibrations at Γ", "program": "dft", "known_error": "In our tests on six simple semiconductors and halides, the electrons' coupling lay within 20% of the value that follows from measurements in five (listed by Devreese, arXiv:cond-mat/0004497) and was half of it in CuCl (whose measured phonon we took from memory), and holes, edges of d or f bands and compounds of Pb, Bi or Po weren't tested."}, "notes": ["Masses are in electron masses, at the polar phonons' energy from each band edge, and α is the Fröhlich coupling. The model leaves out short-range forces, which can trap a carrier whatever its α.", "The remaining notes are on the crystal's structure and ground state.", "The gap in r²SCAN is typically 20 to 30% too narrow, by our tests."], "structure": {"cell": {"a": 5.623, "b": 9.077, "c": 4.987, "beta": 90.49}, "sites": [["Ge", "4b", 0, 0.1781, 0], ["Si", "4b", 0.195, 0.3266, 0.4952], ["O", "2a", 0.1119, 0, 0.9485], ["O", "2a", 0.6585, 0, 0.4212], ["N", "4b", 0.2124, 0.2989, 0.8346], ["N", "4b", 0.4633, 0.2734, 0.354]], "relaxed_in": "r²SCAN", "starting_structure": "a calculated one from the Materials Project"}, "values": {"electron_frohlich_coupling": 1.08, "electron_polaron_binding_meV": 106, "electron_polaron_mass_m_e": 0.55, "hole_frohlich_coupling": 3.08, "hole_polaron_binding_meV": 309, "hole_polaron_mass_m_e": 6.5, "mean_longitudinal_polar_phonon_meV": 96}, "ground_state": {"method": "r²SCAN", "program": "dft", "energy_above_hull_meV_per_atom": 51, "magnetic_order": "none"}, "notes_on_the_results": {"notes": ["ε∞ is 3.51 and ε₀ is 6.51, and 1/ε∞ − 1/ε₀, as a mean over directions, is 0.131. The longitudinal polar modes that screen most lie between 45 and 139 meV. One mean stands for them only roughly.", "Electrons, at Γ: the conductivity mass is 0.45, and α uses ⟨√m⟩² = 0.46. Summed over the polar modes, α is 1.08, and with a mean phonon of 96 meV the length √(ħ/2mω) is 9.3 Å. The polaron is bound by 106 meV, and its mass is 0.55.", "Holes, at Γ: the conductivity mass is 3.0, and α uses ⟨√m⟩² = 3.7. Summed over the polar modes, α is 3.08, and with a mean phonon of 96 meV the length √(ħ/2mω) is 3.3 Å. The polaron is bound by 309 meV, and its mass is 6.5. With the band's anisotropy, the coupling is taken to add to the polaron's mass as α = 3.48 would in a round band. By direction and band, the masses run from about 1.9 to 14 or more, so one mass stands for them only roughly. So heavy a carrier, with so short a length, may really be a small polaron, which this model doesn't describe. At 0.63 Å⁻¹ from this edge the band is still within 0.03 eV of it, where even the heaviest fitted mass would put it 0.11 eV away. So the band is flatter along that way than the model takes it to be, or has another valley there, and these carriers' values are rough."]}, "run_times": {"this_property": ["r²SCAN DFPT Γ-point phonons, permittivity and Born charges with their ground state (10 atoms, 72 k-points, further k-points of its own for the field's response): 46 s on 4 vCPUs (Intel Xeon 6975P-C).", "r²SCAN single point with band energies (10 atoms, 72 k-points, bands at 105 k-points): 27 s on 4 vCPUs (Intel Xeon).", "Together these used 4.9 vCPU-minutes."]}}